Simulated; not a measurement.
{"formula": "La3Ni3Si7", "space_group": "Amm2", "property": "plasma frequency and Fermi velocity", "method": {"name": "r²SCAN", "program": "The DFT code and BoltzTraP2 26.3.1", "known_error": "In our tests on 28 metals, its plasma frequencies missed the measured ones by 13% in the median and were mostly too high, most of all in the magnets Fe and FeSn, at 1.7 and 2.6 times the measured."}, "notes": ["BoltzTraP2 interpolated the bands from 7854 irreducible k-points. The sums over the Fermi surface are at 300 K, without spin–orbit coupling. The plasma frequency is Drude's, unscreened. All electrons are taken to have one mean free path λ, which isn't calculated. Correlations that make electrons heavier are left out."], "structure": {"cell": {"a": 4.221, "b": 4.129, "c": 26.175}, "sites": [["La", "2a", 0, 0, 0], ["La", "2a", 0, 0, 0.3672], ["La", "2b", 0.5, 0, 0.682], ["Ni", "2a", 0, 0, 0.1321], ["Ni", "2b", 0.5, 0, 0.548], ["Ni", "2b", 0.5, 0, 0.8135], ["Si", "2a", 0, 0, 0.2192], ["Si", "2a", 0, 0, 0.5899], ["Si", "2a", 0, 0, 0.7753], ["Si", "2b", 0.5, 0, 0.0902], ["Si", "2b", 0.5, 0, 0.2748], ["Si", "2b", 0.5, 0, 0.4581], ["Si", "2b", 0.5, 0, 0.9059]], "relaxed_in": "r²SCAN", "starting_structure": "a calculated one from the Materials Project"}, "values": {"plasma_frequency_eV": 2.9, "rms_fermi_velocity_1e5_m_per_s": 4.41, "resistivity_times_mean_free_path_1e-16_ohm_m2": 27.7, "lowest_plasma_frequency_eV": 1.57, "highest_plasma_frequency_eV": 3.45, "resistivity_times_mean_free_path_along_best_axis_1e-16_ohm_m2": 20.2, "resistivity_times_mean_free_path_along_worst_axis_1e-16_ohm_m2": 80.0}, "ground_state": {"method": "r²SCAN", "program": "dft", "energy_above_hull_meV_per_atom": 0, "magnetic_order": "none"}, "notes_on_the_results": {"notes": ["The plasma frequency is 3.45 eV along b, 3.29 along a and 1.57 along c, with a root mean square of 2.90. On their own k-mesh, these sums have 0.29 states per eV and atom at the Fermi level.", "The resistivity times λ is 20.2 × 10⁻¹⁶ Ω m² along b, 21.7 along a and 80.0 along c, with a harmonic mean of 27.7."]}, "run_times": {"this_property": ["r²SCAN single point with band energies, 18 runs (13 atoms, 200 k-points): from 16 s (bands at 85 k-points) to 85 s (bands at 1,309 k-points) on 16 vCPUs (AMD EPYC), summing to 15 min.", "BoltzTraP2, band interpolation and Boltzmann transport, 5 runs (13 atoms): from 4 s (6 bands, 85 irreducible k-points) to 54 s (7 bands, 2,875 irreducible k-points) on 4 vCPUs, summing to 78 s.", "BoltzTraP2, band interpolation and Boltzmann transport (13 atoms, 7 bands, 7,854 irreducible k-points): 4.0 min on 32 vCPUs (AMD EPYC).", "Together these used 6.3 vCPU-hours."]}}